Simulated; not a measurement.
{"formula": "Ti4MnIr", "space_group": "P4/mmm", "property": "relaxed structure and formation energy", "method": {"name": "r²SCAN", "program": "dft", "known_error": "On magnetic metals in our tests, it missed measured formation enthalpies by 0.08 eV per atom and volumes by 2% on average. Its competing phases and elements may have used any of our builds. Put on one zero, their energies agreed within 0.13 meV per atom in nine of ten, but about one magnetic run in fifty ended in another state."}, "notes": ["A learned potential took the relaxation's first steps, and DFT finished it. No distortion of lower symmetry was looked for, except any that an order of spins or orbitals brings, so the crystal may be unstable against one.", "The values with spin–orbit coupling rest on a further run, with no atom moved and the spins started along c. All the others leave it out.", "The hull is built from a list of measured and predicted phases of these elements, in the same method. Most of those were relaxed by a learned potential and then loosely by DFT, which in a few left the potential's cell as it was.", "In our tests the cohesive energies of 22 transition metals missed by 0.4 eV per atom on average, and a compound carries its elements' errors in proportion.", "The states at the Fermi level are averaged over about 0.1 eV.", "A label such as Ti1 counts that element's sites, in the structure's order.", "The formation energy is relative to ω-Ti (lower in r²SCAN than its usual form), antiferromagnetic δ-Mn (lower in r²SCAN than its usual form) and fcc Ir.", "Our list of phases has no other structure of this formula, so none was compared.", "r²SCAN can give a metal moments that are too large, or that the real one lacks, and can choose the wrong order."], "structure": {"cell": {"a": 3.062, "c": 9.619}, "sites": [["Ti", "2g", 0, 0, 0.3361], ["Ti", "2h", 0.5, 0.5, 0.1514], ["Mn", "1a", 0, 0, 0], ["Ir", "1d", 0.5, 0.5, 0.5]], "relaxed_in": "r²SCAN", "before_relaxation": {"source": "a calculated one from the Alexandria database", "space_group": "P4/mmm", "cell": {"a": 3.057, "c": 9.602}, "sites": [["Ti", "2g", 0, 0, 0.3343], ["Ti", "2h", 0.5, 0.5, 0.1483], ["Mn", "1a", 0, 0, 0], ["Ir", "1d", 0.5, 0.5, 0.5]]}}, "values": {"formation_energy_eV_per_atom": -0.385, "energy_above_hull_meV_per_atom": 69, "cohesive_energy_eV_per_atom": 5.23, "band_gap_eV": 0.0, "states_at_fermi_level_per_eV_per_atom": 0.96, "unenhanced_sommerfeld_coefficient_mJ_per_K2_per_mol_of_atoms": 2.26, "density_g_per_cm3": 8.07, "volume_Å3_per_atom": 15.03, "magnetic_order": "antiferromagnetic", "kind_of_order_is_decided_in_this_method": true, "net_moment_μB_per_formula_unit": 0.0, "formation_energy_with_spin_orbit_eV_per_atom": -0.383, "band_gap_with_spin_orbit_eV": 0.0, "states_at_fermi_level_with_spin_orbit_per_eV_per_atom": 0.97, "dimensions_of_bonding": 3, "is_polar": false, "nearest_neighbours_Å": {"Ti–Mn": 2.61, "Ti–Ir": 2.68}, "neighbours": {"Ti1": "4 Ir at 2.68 Å, 9 Ti (4 at 2.80, 4 at 3.06 and 1 at 3.15 Å) and 1 Mn at 3.23 Å", "Ti2": "4 Mn at 2.61 Å and 9 Ti (4 at 2.80, 1 at 2.91 and 4 at 3.06 Å)", "Mn": "10 Ti (8 at 2.61 and 2 at 3.23 Å) and 4 Mn at 3.06 Å", "Ir": "8 Ti at 2.68 Å and 4 Ir at 3.06 Å"}, "lowest_mixture_of_other_formulas": [{"formula": "Ti2MnIr", "space_group": "Fm-3m", "share_of_atoms": 0.667, "formation_energy_eV_per_atom": -0.682, "structure_is_from": "the Materials Project"}, {"formula": "Ti", "share_of_atoms": 0.333}], "energy_above_that_mixture_meV_per_atom": 69}, "run_times": {"relaxation_and_ground_state": ["The learned potential PET-OMat, first guess at the structure, which DFT may not use (6 atoms): 9 s on 4 vCPUs (AMD EPYC).", "r²SCAN single point, 12 runs: from 7 s (6 atoms, 128 k-points, spin-polarised) to 28 s (12 atoms, 200 k-points, spin-polarised, light settings) on 4 vCPUs (AMD EPYC), summing to 3.1 min.", "r²SCAN single point, 3 runs (spin-polarised): from 15 s (12 atoms, 512 k-points) to 31 s (24 atoms, 96 k-points, light settings) on 16 vCPUs (AMD EPYC), summing to 62 s.", "r²SCAN relaxation, 4 runs (spin-polarised): from 11 s (6 atoms, 432 k-points, 6 steps) to 29 s (12 atoms, 196 k-points, 10 steps) on 16 vCPUs (AMD EPYC), summing to 86 s.", "r²SCAN relaxation (6 atoms, 432 k-points, 7 steps): 12 s on 4 vCPUs (AMD EPYC).", "r²SCAN single point, 6 runs (spin-polarised, light settings): from 18 s (6 atoms, 324 k-points) to 52 s (12 atoms, 200 k-points) on 4 vCPUs (AMD EPYC), summing to 2.9 min.", "r²SCAN single point, 2 runs (12 atoms, spin-polarised, light settings): 2.4 min (192 k-points) and 3.0 min (200 k-points) on 16 vCPUs (AMD EPYC).", "r²SCAN single point, with its SCF unconverged, 2 runs (12 atoms, spin-polarised, light settings): 3.1 min (192 k-points) and 3.7 min (200 k-points) on 4 vCPUs (AMD EPYC).", "r²SCAN single point with band energies (12 atoms, 512 k-points, bands at 147 k-points, spin-polarised): 25 s on 16 vCPUs (AMD EPYC).", "r²SCAN single point with density of states (12 atoms, 98 k-points, 784-point k-mesh for the density of states, spin-polarised): 17 s on 16 vCPUs (AMD EPYC).", "r²SCAN+SOC single point with density of states (12 atoms, 98 k-points, 784-point k-mesh for the density of states): 39 s on 16 vCPUs (AMD EPYC).", "Together these used 3.3 vCPU-hours."]}}